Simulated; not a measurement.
{"formula": "Zr2Se3S3", "space_group": "Pm", "property": "relaxed structure and formation energy", "method": {"name": "r²SCAN+rVV10", "program": "dft", "known_error": "On layered crystals in our tests, it missed measured formation enthalpies by 0.08 eV per atom and volumes by 1.9% on average. Its competing phases and elements may have used one too. Put on one zero, their energies agreed within 0.13 meV per atom in nine of ten, but about one magnetic run in fifty ended in another state."}, "notes": ["A learned potential took the relaxation's first steps, and DFT finished it. No distortion of lower symmetry was looked for, except any that an order of spins or orbitals brings, so the crystal may be unstable against one.", "The hull is built from a list of measured and predicted phases of these elements, in the same method. Most of those were relaxed by a learned potential and then loosely by DFT, which in a few left the potential's cell as it was.", "In our tests the cohesive energies of 22 transition metals missed by 0.4 eV per atom on average, and a compound carries its elements' errors in proportion.", "A label such as Zr1 counts that element's sites, in the structure's order.", "The formation energy is relative to ω-Zr (lower in r²SCAN+rVV10 than its usual form), trigonal Se and orthorhombic S₈.", "Our list of phases has no other structure of this formula, so none was compared."], "caution": "Some of these results are doubtful; see the notes after them.", "structure": {"cell": {"a": 5.344, "b": 3.707, "c": 9.338, "beta": 97.82}, "sites": [["Zr", "1a", 0, 0, 0], ["Zr", "1b", 0.4259, 0.5, 0.6782], ["Se", "1a", 0.1746, 0, 0.495], ["Se", "1a", 0.4753, 0, 0.8962], ["Se", "1b", 0.9498, 0.5, 0.7826], ["S", "1a", 0.5941, 0, 0.5193], ["S", "1b", 0.2358, 0.5, 0.1633], ["S", "1b", 0.8482, 0.5, 0.1671]], "relaxed_in": "r²SCAN+rVV10", "before_relaxation": {"source": "a calculated one from the Materials Project", "space_group": "Pm", "cell": {"a": 5.422, "b": 3.731, "c": 9.608, "beta": 96.21}, "sites": [["Zr", "1a", 0, 0, 0], ["Zr", "1b", 0.4431, 0.5, 0.686], ["Se", "1a", 0.1983, 0, 0.5099], ["Se", "1a", 0.4815, 0, 0.8988], ["Se", "1b", 0.9616, 0.5, 0.7876], ["S", "1a", 0.6121, 0, 0.5288], ["S", "1b", 0.225, 0.5, 0.159], ["S", "1b", 0.8425, 0.5, 0.1634]]}}, "values": {"formation_energy_eV_per_atom": -1.309, "energy_above_hull_meV_per_atom": 50, "cohesive_energy_eV_per_atom": 4.97, "band_gap_eV": 0.87, "gap_is_direct": false, "least_direct_gap_eV": 0.94, "density_g_per_cm3": 4.67, "volume_Å3_per_atom": 22.91, "magnetic_order": "none", "dimensions_of_bonding": 2, "is_polar": true, "nearest_neighbours_Å": {"S–S": 2.08, "Se–S": 2.22, "Zr–S": 2.61, "Zr–Se": 2.74}, "neighbours": {"Zr1": "4 S (2 at 2.61 and 2 at 2.62 Å) and 4 Se (2 at 2.74 and 2 at 2.84 Å)", "Zr2": "2 S at 2.61 Å and 6 Se at 2.74 to 2.85 Å", "Se1": "1 S at 2.22 Å and 2 Zr at 2.75 Å", "Se2 and Se3": "4 Zr at 2.74 to 2.85 Å", "S1": "1 Se at 2.22 Å and 2 Zr at 2.61 Å", "S2 and S3": "1 S at 2.08 Å and 2 Zr at 2.61 to 2.62 Å"}, "shortest_distances_of_other_pairs_Å": {"Zr–Zr": 3.71}, "lowest_mixture_of_other_formulas": [{"formula": "ZrSeS2", "space_group": "P2_1/m", "share_of_atoms": 0.5, "formation_energy_eV_per_atom": -1.389, "structure_is_from": "our own calculations"}, {"formula": "ZrSe2S", "space_group": "P2_1/m", "share_of_atoms": 0.5, "formation_energy_eV_per_atom": -1.33, "structure_is_from": "OQMD"}], "energy_above_that_mixture_meV_per_atom": 50}, "notes_on_the_results": {"notes": ["Through its 4 S, Zr1 shares edges with 2 Zr. Through its 2 S, Zr2 shares corners with 2 Zr (Zr–S–Zr 91°). That count leaves out Se.", "The strongest bonds, judged by their lengths, form layers, and the shortest contact between those is Se–S at 3.66 Å.", "No moments survive from a start with parallel spins.", "The band gap is indirect, from Γ to the zone-boundary point k = (0, 0, 0.5). The least direct gap lies at the zone-boundary point k = (0, 0, 0.5). Here k is in the reciprocal axes of the conventional cell.", "At its size, the gap in r²SCAN+rVV10 is typically 20 to 40% too narrow, by our tests, and can be under half the real one."]}, "run_times": {"relaxation_and_ground_state": ["r²SCAN+rVV10 single point, 2 runs (8 atoms): 13 s (256 k-points) and 17 s (48 k-points, spin-polarised) on 4 vCPUs.", "r²SCAN+rVV10 relaxation, 2 runs (8 atoms): 20 s (210 k-points, 2 steps) and 24 s (120 k-points, 8 steps) on 4 vCPUs (AMD EPYC 9R45).", "r²SCAN+rVV10 single point with band energies (8 atoms, 126 k-points, bands at 219 k-points): 11 s on 16 vCPUs (AMD EPYC).", "r²SCAN+rVV10 single point with band energies (8 atoms, 126 k-points, bands at 42 k-points): 19 s on 4 vCPUs (AMD EPYC).", "Together these used 9.1 vCPU-minutes."]}}